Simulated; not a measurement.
{"formula": "Th3Bi4", "space_group": "I-43d", "property": "effective masses", "method": {"name": "r²SCAN+rVV10 without spin–orbit coupling or phonons, as the bare bands' conductivity masses, averaged over each edge's carriers at 300 K", "program": "The DFT code and BoltzTraP2 26.3.1", "known_error": "We have no test on the bands of thorium, whose masses depend strongly on the functional."}, "notes": ["The distance to the next band is the least at one k-point, among the states within 0.1 eV of the edge.", "Spin–orbit coupling splits a degenerate valence top, and in our tests on nine cubic crystals made the holes' density-of-states mass 1.8 times lighter.", "In reality an actinide's 5f bands are much changed by spin–orbit coupling and by correlation, which are left out, so the figures for any edge that is made of them are only a rough guide.", "Coordinates of k are in the reciprocal axes of the conventional cell.", "The remaining notes are on the crystal's structure and ground state.", "Without spin–orbit coupling, the gap in r²SCAN+rVV10 of a compound of Pb, Bi or Po can be far wider than the real one, as it is in PbTe and Bi₂Te₃.", "With spin–orbit coupling a gap in r²SCAN+rVV10 is usually too narrow, so it needn't be nearer the real one than the gap without."], "caution": "Some of these results are doubtful; see the notes after them.", "values": {"electron_mass_mₑ": 0.36, "electron_density_of_states_mass_mₑ": 0.54, "effective_density_of_conduction_states_at_300_K_per_cm3": 9.8e+18, "conduction_bottom_at": "Γ", "distance_to_the_next_conduction_band_eV": 0.0, "hole_mass_mₑ": 0.6, "hole_density_of_states_mass_mₑ": 4.2, "effective_density_of_valence_states_at_300_K_per_cm3": 2.2e+20, "valence_top_at": "near k = (0.4, 0, 0)", "distance_to_the_next_valence_band_eV": 0.0}, "structure": {"cell": {"a": 9.616}, "sites": [["Th", "12a", 0.375, 0, 0.25], ["Bi", "16c", 0.0791, 0.0791, 0.0791]], "relaxed_in": "r²SCAN+rVV10", "starting_structure": "a calculated one from the Materials Project"}, "ground_state": {"method": "r²SCAN+rVV10", "program": "dft", "energy_above_hull_meV_per_atom": 0, "magnetic_order": "none"}, "notes_on_the_results": {"notes": ["Spin–orbit coupling, which is left out, takes much of HSE06's gap, so the real masses may be far from these, and even several times lighter.", "Two bands meet at the conduction bottom, to within 5 meV.", "Two bands meet at the valence top, to within 5 meV.", "With spin–orbit coupling HSE06 leaves little or no gap, so the real crystal may be a semimetal without these band edges.", "The remaining notes are on the crystal's structure and ground state.", "Spin–orbit coupling takes the ground state's density of states at the Fermi level from 0.00 to 0.03 per eV per atom."]}, "run_times": {"this_property": ["r²SCAN+rVV10 single point with band energies, 2 runs (14 atoms, 4×4×4 k-mesh): 14 s (bands at 1 k-point) and 29 s (bands at 10 k-points) on 4 vCPUs (AMD EPYC).", "r²SCAN+rVV10 single point with band energies, 5 runs (14 atoms, 4×4×4 k-mesh): from 27 s (bands at 65 k-points) to 91 s (bands at 320 k-points) on 16 vCPUs (AMD EPYC), summing to 5.0 min.", "BoltzTraP2, band interpolation and Boltzmann transport (14 atoms, 9 bands, 473 irreducible k-points): 5 s on 4 vCPUs (AMD EPYC).", "Together these used 83 vCPU-minutes."]}}